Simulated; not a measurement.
{"formula": "RhSbO4", "space_group": "I4_1md", "property": "electric field gradients and quadrupole couplings", "method": {"name": "r²SCAN", "program": "dft", "known_error": "In our tests on 74 crystals, 83 quadrupole couplings of various elements lay typically 10% from the measured ones, and within 25% four times in five, though small ones can be far off."}, "notes": ["The gradients are for atoms at rest. Vzz is the tensor's principal value of largest size. A coupling is the size of eQVzz/h, for the isotope's tabulated quadrupole moment Q (Stone, IAEA, INDC(NDS)-0833, 2021). A site's number counts its element's sites in the structure's order.", "Spin–orbit coupling is left out, which can move the gradients at and beside Sb. In our tests it moved some heavy elements' by next to nothing, and Bi's in Bi₂Se₃ by over half."], "caution": "The crystal's structure or ground state is in some doubt; see the notes after the results.", "values": {"sites": {"Rh": {"Vzz_1e21_V_per_m2": 7.12, "asymmetry": 0.63}, "Sb": {"Vzz_1e21_V_per_m2": -7.21, "asymmetry": 0.42, "Vzz_axis": "along c", "isotope": "121Sb", "quadrupole_coupling_size_MHz": 94.7, "highest_NQR_line_MHz": 27.5}, "O1": {"Vzz_1e21_V_per_m2": -13.5, "asymmetry": 0.35, "isotope": "17O", "quadrupole_coupling_size_MHz": 8.33, "highest_NQR_line_MHz": 2.44}, "O2": {"Vzz_1e21_V_per_m2": -15.5, "asymmetry": 0.14, "isotope": "17O", "quadrupole_coupling_size_MHz": 9.59, "highest_NQR_line_MHz": 2.87}}}, "structure": {"cell": {"a": 6.553, "c": 6.245}, "sites": [["Rh", "4a", 0, 0, 0], ["Sb", "4a", 0, 0, 0.4926], ["O", "8b", 0, 0.192, 0.7406], ["O", "8b", 0, 0.1924, 0.2511]], "relaxed_in": "r²SCAN", "starting_structure": "a calculated one from the Materials Project"}, "ground_state": {"method": "r²SCAN", "program": "dft", "energy_above_hull_meV_per_atom": 0, "magnetic_order": "none"}, "notes_on_the_results": {"notes": ["By Löwdin's projections, Sb's p orbital along the axis of Vzz holds 0.57 electrons, and the two across it 0.58 each on average. These counts move charge from anions to cations, so they compare only between sites with like neighbours, and to about 0.03 electron. In our tests an imbalance of under 0.2 electron followed the gradient poorly.", "The remaining notes are on the crystal's structure and ground state.", "An estimate puts this formula's other structure higher. It rests on a stored DFT result in the DFT code's r²SCAN+D4, shifted by a fit to the scale of the DFT code's r²SCAN. Only the shift depends on a structure that a learned potential relaxed.", "In our tests on compounds of Rh, Ir, Pd, Pt or Au with oxygen or a halogen, so narrow a gap in r²SCAN was typically 45 to 65% narrower than HSE06's, which may itself be too wide."]}, "run_times": {"this_property": ["r²SCAN single point with electric field gradients (12 atoms, 256 k-points): 13 s on 4 vCPUs (AMD EPYC).", "r²SCAN single point (12 atoms, 256 k-points): 12 s on 4 vCPUs (AMD EPYC).", "Together these used 1.7 vCPU-minutes."]}}